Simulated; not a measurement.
{"formula": "Be2TeSe", "space_group": "I-42d", "property": "electric field gradients and quadrupole couplings", "method": {"name": "r²SCAN", "program": "dft", "known_error": "In our tests on 74 crystals, 83 quadrupole couplings of various elements lay typically 10% from the measured ones, and within 25% four times in five, though small ones can be far off."}, "notes": ["The gradients are for atoms at rest. Vzz is the tensor's principal value of largest size. A coupling is the size of eQVzz/h, for the isotope's tabulated quadrupole moment Q (Stone, IAEA, INDC(NDS)-0833, 2021).", "Spin–orbit coupling is left out, which can move the gradients at and beside Te. In our tests it moved some heavy elements' by next to nothing, and Bi's in Bi₂Se₃ by over half.", "The remaining notes are on the crystal's structure and ground state.", "The gap in r²SCAN is typically 20 to 30% too narrow, by our tests.", "With spin–orbit coupling a gap in r²SCAN is usually too narrow, so it needn't be nearer the real one than the gap without."], "values": {"sites": {"Be": {"Vzz_1e21_V_per_m2": -0.022, "asymmetry": 0.52, "Vzz_axis": "at 33° to its shortest bond (to Se)", "isotope": "9Be", "quadrupole_coupling_size_MHz": 0.028, "highest_NQR_line_MHz": 0.015}, "Te": {"Vzz_1e21_V_per_m2": -2.13, "asymmetry": 0.0}, "Se": {"Vzz_1e21_V_per_m2": 1.69, "asymmetry": 0.0}}}, "structure": {"cell": {"a": 5.412, "c": 10.811}, "sites": [["Be", "8d", 0.2779, 0.25, 0.125], ["Te", "4a", 0, 0, 0], ["Se", "4b", 0, 0, 0.5]], "relaxed_in": "r²SCAN", "starting_structure": "a calculated one from the Alexandria database"}, "ground_state": {"method": "r²SCAN", "program": "dft", "energy_above_hull_meV_per_atom": 28, "magnetic_order": "none"}, "run_times": {"this_property": ["r²SCAN single point with electric field gradients (8 atoms, 245 k-points): 8 s on 4 vCPUs (AMD EPYC)."]}}